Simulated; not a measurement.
{"property": "core-level binding energies and their shifts (XPS)", "surface": "amorphous Ta₂O₅ with 4.7 OH per nm²", "species": "AcOH (acetic acid), adsorbed whole. 1 of its O is bonded to 1 Ta of the surface. It donates 1 hydrogen bond. Within the slab 1 Ta–O bond formed.", "structure_from": "r²SCAN+rVV10 in our DFT code relaxed it, after a search with a learned potential. It's the lowest structure found in which the adsorbate stays whole, and its reactions, which may lead lower, weren't searched for. In that functional it lies at -1.56 eV from the clean slab and the free adsorbate.", "series": ["Core levels after adsorption of AcOH on hydroxylated amorphous oxides, changing the oxide"], "slab": "The slab was cut from a glass that the learned potential PET-MAD-S 1.6 quenched from the melt, and that r²SCAN+rVV10 relaxed to zero stress. Its lower part is held, and carries three split water molecules. That potential placed the water, and annealed the slab, and r²SCAN+rVV10 then chose among several forms. Here its cell has 68 O, 24 Ta, 16 H and 2 C in all, on 1.27 nm², which makes 0.79 of the added species per nm². This is one patch of 1.3 nm² of one glass, whose sites differ from each other and from other patches'. The clean face is metastable, as a rearranged form of a slab of 102 atoms lies about 1.0 eV lower in r²SCAN+rVV10.", "definition": "A binding energy is the energy that takes one electron out of that atom's core shell, with the other electrons relaxed and the nuclei held, as in the main line of an X-ray photoelectron spectrum (XPS). It counts from the clean face's vacuum level, with the substrate's own lines held where they are on the clean face, as spectra are aligned in practice. A measured spectrum counts from the sample's Fermi level, and so lies several eV lower, so it's the distances between the lines here, the substrate's included, that compare with one. A shift is this line less the other, so that a positive one is a higher binding energy. Its initial-state part is the change in the depth of the shell's Kohn–Sham level without a hole, and its final-state part is the rest, which is negative where the hole is better screened. Satellites, multiplets and vibrations are left out.", "method": "Plane-wave PAW DFT in VASP 6.6.1, in r²SCAN, HSE06 and PBEsol, all on that one structure, with a cutoff of 450 eV, real-space projectors, Gaussian smearing of 0.05 eV, the Γ point, and the Coulomb kernel cut off across the vacuum. The PAW files are O, Ta_pv, H and C. Each energy is the difference of two self-consistent total energies, with and without the hole (ΔSCF). The hole is spherical and has no spin, and the rest of the core is frozen. The runs have no spin. The electron leaves the slab. Our own classical correction turns the thin slab, with a hole in every cell, into a thick solid with one hole. It treats the hole as a charge in a layered dielectric (after Komsa and Pasquarello, Phys. Rev. Lett. 110, 095505, 2013), whose permittivity is the slab's own answer to a field in r²SCAN. With a hole the bands' fillings are held, with few or no empty bands, so VASP's warnings of too few bands and of their order are expected. The energy is minimised until a step gains under 3 meV, or for at most 16 steps (twice, if those still gain over 30), in PBEsol from the ground state's orbitals, and then in each other functional from the last one's. That aims at the state which grows out of the ground state, though where the hole pulls an empty level down, electrons can drift into it. Charges are Bader's, from critic2, and count the hole's own. They're only a rough guide to a shift, since a hole makes its atom's basin swell, and the border between two atoms of one element moves easily. So a species' gain of Bader electrons overstates what the hole draws from the slab, most of all where its atom is bonded to the surface. A bond here is a distance within about 0.4 Å of the sum of two covalent radii.", "scale": "The calculation gives only differences, so each functional is made to match one measured line of each element, which no shift depends on: O 1s at 539.9 eV in H2O gas (as given by Ozaki et al., 2016); C 1s at 290.84 eV in CH4 gas (as given by Wang and Chong, 2025); Ta 4f7/2 at 21.6 eV from the Fermi level in tantalum (as given by the X-Ray Data Booklet), with HSE06 made to match r²SCAN on TaCl5 gas instead. ", "known_errors": "Our lab check was on OH, water and small molecules on oxides, half of them on TiO₂. r²SCAN missed 14 measured shifts between two lines of one element in one sample by 0.30 eV on average, or 11% of their mean size (HSE06 by 0.31 eV and PBEsol by 0.29 eV), and by 1.1 at most, and had the right sign in 14 of the 14 of 0.2 eV or more. It missed 4 distances between lines of unlike elements by 0.34 eV on average, or 0.16% (HSE06 by 0.26 eV and PBEsol by 0.53 eV), and by 0.5 at most. That met our own marks. It had no case like this one, with such a species on this sort of substrate, so these values' errors may be larger. A transition metal's own line in a compound is less sure: r²SCAN missed 6 measured shifts of Ti, Cr, Fe and Co between gases by 0.45 eV on average, or 18% (HSE06 by 0.30 eV). The scale of Ta is set in a metallic crystal, and carries over to other materials less well. On such scales r²SCAN's binding energies of gases were off from measurements by -0.1 to +0.1 eV for Sn, -1.2 to -0.3 eV for Ti, -1.1 to -0.3 eV for Cr, +0.3 to +0.4 eV for Fe and +0.2 to +0.9 eV for Co (at most 0.3%), and no other element was tested. A distance between such a line and another element's has that error too, and shifts between like compounds should be surer. On the molecules by which we chose the PAW files, r²SCAN's shifts differed on average from those of all-electron PySCF, whose whole core relaxes, by 0.03 eV for O (2%; 8 molecules; 0.05 eV in the final-state part alone), 0.05 eV for C (1%; 10 molecules; 0.03 eV in the final-state part alone) and 0.19 eV for Ta (6%; 3 molecules; 0.07 eV in the final-state part alone). In tests on a few insulators and semiconductors, a line moved by 0.03 eV on average and 0.16 at most with the holes twice as far apart, at the same coverage (21 holes, in PBEsol); by 0.03 eV on average and 0.10 at most with a thicker slab (9 holes, in PBEsol); by 0.01 eV on average and 0.08 at most with a finer k-mesh (15 holes, in PBEsol); by 0.03 eV on average and 0.13 at most with a cutoff of 600 eV and exact projectors (9 holes, in r²SCAN). Between our thin slabs of one compound, the distance of the substrate's own lines from each other varies by up to about 0.4 eV (0.7 in SrTiO₃). No shift of a surface species from a free molecule was checked against measurements, and such a one also has the error of the face's vacuum level. The lines are for this coverage, and include the field of the species in the other cells. In three PBEsol tests outside metals, a quarter of the coverage moved a line by 0.14 to 0.37 eV, or 14 to 27% of the species' change to the vacuum level. A line also depends on its structure: bonds 0.02 Å shorter moved one molecule's Hf 4f by 0.22 eV.", "substrate": {"about": "Its own lines are of a hole on one atom near the clean slab's middle, which is only 6 Å under its outermost atoms, moved by their initial-state shifts to the mean of that element's atoms there.", "binding_energy_eV": {"Ta 4f7/2": {"r²SCAN": 31.09, "HSE06": 31.19, "PBEsol": 30.48}, "O 1s": {"r²SCAN": 535.23, "HSE06": 535.32, "PBEsol": 535.34}}, "standard_deviation_of_those_atoms'_levels_in_r²SCAN_eV": {"Ta": 0.24, "O": 0.39}, "electronic_permittivity_in_the_slab's_middle_in_r²SCAN": 4.7, "change_of_the_vacuum_level_from_the_clean_face's_in_r²SCAN_eV": 0.14}, "lines": [{"line": "O 1s", "atom": "O1", "which_is": "O in AcOH, bonded to C, and to Ta of the surface", "atoms_like_it_with_itself": 1, "bond_lengths_ang": {"C": [1.25], "surface Ta": [2.16]}, "height_over_the_clean_face's_outermost_heavy_atom_ang": -1.9, "binding_energy_eV": {"r²SCAN": 536.91, "HSE06": 536.93, "PBEsol": 536.91}, "shifts": [{"from": "the substrate's own line", "eV": {"r²SCAN": 1.67, "HSE06": 1.62, "PBEsol": 1.57}, "initial-state_part_in_r²SCAN_eV": 0.45, "final-state_part_in_r²SCAN_eV": 1.22}, {"from": "free AcOH's O bonded to C", "eV": {"r²SCAN": -1.28, "HSE06": -1.26, "PBEsol": -1.35}, "initial-state_part_in_r²SCAN_eV": 0.53, "final-state_part_in_r²SCAN_eV": -1.81}], "in_r²SCAN": {"bader_charge_without_and_with_the_hole_e": [-1.26, -0.73], "species'_gain_of_bader_electrons_with_the_hole": 0.2, "correction_for_the_hole's_images_already_included_eV": 2.39}}, {"line": "C 1s", "atom": "C2", "which_is": "C in AcOH, bonded to 2 O and C", "atoms_like_it_with_itself": 1, "bond_lengths_ang": {"O": [1.25, 1.29], "C": [1.48]}, "height_over_the_clean_face's_outermost_heavy_atom_ang": -1.4, "doubt": "Its energy was slow to settle, probably as electrons drifted into a level that the hole pulls down. So every functional's value may include some or all of that transfer, and a measured line may be split, or lie higher. ", "binding_energy_eV": {"r²SCAN": 293.89, "HSE06": 294.22, "PBEsol": 293.68}, "shifts": [{"from": "free AcOH's C bonded to 2 O and C", "eV": {"r²SCAN": -1.37, "HSE06": -1.25, "PBEsol": -1.49}, "initial-state_part_in_r²SCAN_eV": 0.46, "final-state_part_in_r²SCAN_eV": -1.83}], "in_r²SCAN": {"bader_charge_without_and_with_the_hole_e": [1.63, 0.48], "species'_gain_of_bader_electrons_with_the_hole": 0.25, "correction_for_the_hole's_images_already_included_eV": 2.4}}, {"line": "O 1s", "atom": "O3", "which_is": "O in AcOH, bonded to H and C", "atoms_like_it_with_itself": 1, "bond_lengths_ang": {"H": [1.06], "C": [1.29]}, "hydrogen_bonds": ["donated to O, 1.44 Å from the H"], "height_over_the_clean_face's_outermost_heavy_atom_ang": -1.3, "binding_energy_eV": {"r²SCAN": 537.82, "HSE06": 537.84, "PBEsol": 537.76}, "shifts": [{"from": "the substrate's own line", "eV": {"r²SCAN": 2.58, "HSE06": 2.53, "PBEsol": 2.42}, "initial-state_part_in_r²SCAN_eV": 1.1, "final-state_part_in_r²SCAN_eV": 1.48}, {"from": "free AcOH's O bonded to H and C", "eV": {"r²SCAN": -2.32, "HSE06": -2.3, "PBEsol": -2.38}, "initial-state_part_in_r²SCAN_eV": -0.42, "final-state_part_in_r²SCAN_eV": -1.9}], "in_r²SCAN": {"bader_charge_without_and_with_the_hole_e": [-1.24, -0.72], "species'_gain_of_bader_electrons_with_the_hole": 0.19, "correction_for_the_hole's_images_already_included_eV": 2.43}}, {"line": "C 1s", "atom": "C4", "which_is": "C in AcOH, bonded to 3 H and C", "atoms_like_it_with_itself": 1, "bond_lengths_ang": {"H": [1.09, 1.09, 1.09], "C": [1.48]}, "height_over_the_clean_face's_outermost_heavy_atom_ang": -1.1, "binding_energy_eV": {"r²SCAN": 289.9, "HSE06": 289.96, "PBEsol": 289.81}, "shifts": [{"from": "free AcOH's C bonded to 3 H and C", "eV": {"r²SCAN": -1.68, "HSE06": -1.65, "PBEsol": -1.75}, "initial-state_part_in_r²SCAN_eV": -0.33, "final-state_part_in_r²SCAN_eV": -1.35}], "in_r²SCAN": {"bader_charge_without_and_with_the_hole_e": [0.04, -1.11], "species'_gain_of_bader_electrons_with_the_hole": 0.12, "correction_for_the_hole's_images_already_included_eV": 2.51}}, {"line": "Ta 4f7/2", "atom": "Ta5", "which_is": "surface Ta bonded to 5 O, and to O of the species", "atoms_like_it_with_itself": 1, "bond_lengths_ang": {"O": [1.91, 1.94, 1.96, 1.98, 2.0], "species O": [2.16]}, "height_over_the_clean_face's_outermost_heavy_atom_ang": -3.7, "binding_energy_eV": {"r²SCAN": 30.97, "HSE06": 31.06, "PBEsol": 30.36}, "shifts": [{"from": "the substrate's own line", "eV": {"r²SCAN": -0.12, "HSE06": -0.13, "PBEsol": -0.12}, "initial-state_part_in_r²SCAN_eV": -0.09, "final-state_part_in_r²SCAN_eV": -0.03}], "in_r²SCAN": {"bader_charge_without_and_with_the_hole_e": [2.97, 2.85], "correction_for_the_hole's_images_already_included_eV": 2.18}}, {"line": "O 1s", "atom": "O6", "which_is": "surface O bonded to H and 3 Ta", "atoms_like_it_with_itself": 1, "bond_lengths_ang": {"H": [0.97], "Ta": [2.26, 2.28, 2.38]}, "height_over_the_clean_face's_outermost_heavy_atom_ang": -2.6, "binding_energy_eV": {"r²SCAN": 536.71, "HSE06": 536.78, "PBEsol": 536.69}, "shifts": [{"from": "the substrate's own line", "eV": {"r²SCAN": 1.48, "HSE06": 1.47, "PBEsol": 1.35}, "initial-state_part_in_r²SCAN_eV": 0.6, "final-state_part_in_r²SCAN_eV": 0.88}], "in_r²SCAN": {"bader_charge_without_and_with_the_hole_e": [-1.31, -0.84], "correction_for_the_hole's_images_already_included_eV": 2.27}}, {"line": "Ta 4f7/2", "atom": "Ta7", "which_is": "surface Ta bonded to 6 O", "atoms_like_it_with_itself": 1, "bond_lengths_ang": {"O": [1.86, 1.89, 1.92, 1.96, 2.13, 2.38]}, "height_over_the_clean_face's_outermost_heavy_atom_ang": -3.8, "binding_energy_eV": {"r²SCAN": 31.03, "HSE06": 31.11, "PBEsol": 30.42}, "shifts": [{"from": "the substrate's own line", "eV": {"r²SCAN": -0.06, "HSE06": -0.08, "PBEsol": -0.06}, "initial-state_part_in_r²SCAN_eV": -0.13, "final-state_part_in_r²SCAN_eV": 0.07}], "in_r²SCAN": {"bader_charge_without_and_with_the_hole_e": [2.92, 2.8], "correction_for_the_hole's_images_already_included_eV": 2.18}}], "agreement_of_the_functionals": {"shifts_whose_sign_they_agree_on": 8, "shifts_whose_sign_they_disagree_on": 0, "other_shifts_within_0.1_eV_of_zero_in_one_or_more": 1, "their_mean_span": "0.10 eV, or 7% of the shifts' mean size"}, "clean_face's_top_atoms'_binding_energies_in_r²SCAN_eV": ["O bonded to H and Ta, 1.2 Å deep: 535.55", "O bonded to H and Ta, 0.3 Å deep: 537.35", "Ta bonded to 5 O, 3.6 Å deep: 30.95", "O bonded to H and 2 Ta, 1.8 Å deep: 536.95", "O bonded to 2 Ta, 3.0 Å deep: 535.31", "Ta bonded to 6 O, 2.8 Å deep: 30.89", "O bonded to 3 Ta, 2.8 Å deep: 535.59"], "structure": {"about": "In Å, with z along the outward normal. The atoms with lines are numbered, and the rest of the species and the slab's nearest atoms follow.", "cell_ang": [[11.128, 0.0, 0.0], [-0.443, 11.412, 0.0], [0.0, 0.0, 22.0]], "atoms": ["O1 0.00 0.00 0.00", "C2 -1.13 0.31 0.43", "O3 -1.50 1.53 0.60", "C4 -2.14 -0.73 0.77", "Ta5 0.83 -0.80 -1.83", "O6 3.94 -3.03 -0.76", "Ta7 5.96 -2.51 -1.91", "H -2.66 -0.96 -0.17", "H -2.87 -0.36 1.48", "H -1.64 -1.64 1.11", "H -0.88 2.29 0.20", "H 4.28 -3.56 -0.02", "O -0.33 3.51 -0.33", "O 7.55 -1.68 -2.40", "O 4.87 -0.97 -1.89", "O 1.51 -1.56 -3.44", "O 5.46 -3.27 -3.60", "O 0.95 1.03 -2.48", "O 2.46 -0.43 -0.81", "O 6.53 -4.19 -1.07", "O -1.03 -0.38 -2.38", "O 0.88 -2.63 -1.02", "H 0.40 3.87 0.20", "O 6.05 -1.79 0.10", "Ta 1.98 -4.14 -1.01", "Ta 4.10 -0.86 -0.08", "O 2.59 -3.84 -2.80", "H 2.97 -2.47 1.59", "O 3.46 -5.63 -0.76", "O -1.87 2.66 -2.26", "O 3.53 -1.68 1.53", "O 2.10 -4.08 0.97", "H 6.27 -2.40 0.81", "Ta -0.70 1.44 -3.40", "H 2.53 -4.82 1.41"]}, "run_times": ["the ground state of a slab in VASP, in PBEsol and then r²SCAN and then HSE06, with its answer to a field (110 atoms): 1,128 s on 16 vCPUs (AMD EPYC).", "a core hole of a slab in VASP, in PBEsol and then r²SCAN and then HSE06, 7 runs (110 atoms): 615 to 1,268 s each on 16 vCPUs (AMD EPYC, Intel Xeon)."]}